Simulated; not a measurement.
{"formula": "LaSbS3", "space_group": "P2_1/c", "property": "electric field gradients and quadrupole couplings", "method": {"name": "r²SCAN+rVV10", "program": "dft", "known_error": "In our tests on 74 crystals, 83 quadrupole couplings of various elements lay typically 10% from the measured ones, and within 25% four times in five, though small ones can be far off."}, "notes": ["The gradients are for atoms at rest. Vzz is the tensor's principal value of largest size. A coupling is the size of eQVzz/h, for the isotope's tabulated quadrupole moment Q (Stone, IAEA, INDC(NDS)-0833, 2021). A site's number counts its element's sites in the structure's order.", "Spin–orbit coupling is left out, which can move the gradients at and beside Sb. In our tests it moved some heavy elements' by next to nothing, and Bi's in Bi₂Se₃ by over half.", "The remaining notes are on the crystal's structure and ground state.", "The gap in r²SCAN+rVV10 is typically 20 to 30% too narrow, by our tests."], "caution": "Some of these results are doubtful; see the notes after them.", "values": {"sites": {"La": {"Vzz_1e21_V_per_m2": 11.8, "asymmetry": 0.94, "isotope": "139La", "quadrupole_coupling_size_MHz": 58.7, "highest_NQR_line_MHz": 11.4}, "Sb": {"Vzz_1e21_V_per_m2": -26.7, "asymmetry": 0.21, "Vzz_axis": "at 46° to its shortest bond (to S)", "isotope": "121Sb", "quadrupole_coupling_size_MHz": 350, "highest_NQR_line_MHz": 104}, "S1": {"Vzz_1e21_V_per_m2": 11.9, "asymmetry": 0.15, "isotope": "33S", "quadrupole_coupling_size_MHz": 20.0, "highest_NQR_line_MHz": 10.0}, "S2": {"Vzz_1e21_V_per_m2": 13.6, "asymmetry": 0.36, "isotope": "33S", "quadrupole_coupling_size_MHz": 22.8, "highest_NQR_line_MHz": 11.7}, "S3": {"Vzz_1e21_V_per_m2": 12.7, "asymmetry": 0.12, "isotope": "33S", "quadrupole_coupling_size_MHz": 21.3, "highest_NQR_line_MHz": 10.7}}}, "structure": {"cell": {"a": 7.323, "b": 7.529, "c": 10.049, "beta": 111.98}, "sites": [["La", "4e", 0.0399, 0.2451, 0.1615], ["Sb", "4e", 0.4113, 0.6477, 0.6923], ["S", "4e", 0.1548, 0.6217, 0.1378], ["S", "4e", 0.2388, 0.052, 0.9913], ["S", "4e", 0.285, 0.5125, 0.858]], "relaxed_in": "r²SCAN+rVV10", "starting_structure": "a calculated one from the Alexandria database"}, "ground_state": {"method": "r²SCAN+rVV10", "program": "dft", "energy_above_hull_meV_per_atom": 36, "magnetic_order": "none"}, "notes_on_the_results": {"notes": ["By Löwdin's projections, Sb's p orbital along the axis of Vzz holds 1.01 electrons, and the two across it 0.73 each on average. These counts move charge from anions to cations, so they compare only between sites with like neighbours, and to about 0.03 electron. In our tests such counts followed large changes of a gradient, but not always those of about 10%.", "Where the asymmetry is near 1, Vzz's sign and axis say little.", "The remaining notes are on the crystal's structure and ground state.", "The crystal's relaxation moved far from the starting structure."]}, "run_times": {"this_property": ["r²SCAN+rVV10 single point with electric field gradients (20 atoms, 72 k-points): 13 s on 16 vCPUs (AMD EPYC).", "r²SCAN+rVV10 single point (20 atoms, 72 k-points): 18 s on 16 vCPUs (AMD EPYC).", "Together these used 8.3 vCPU-minutes."]}}